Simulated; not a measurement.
{"formula": "Ba2ZnSi2O7", "space_group": "C2/c", "property": "the electronic and static permittivities, Born charges and optical vibrations at Γ", "method": {"name": "the dielectric response, starting from the crystal as relaxed in HSEsol", "program": "our DFT code", "run_in": "HSEsol", "as_run": ["Our DFT code calculated the response to a field and the vibrations at Γ by perturbation theory in HSEsol, for the relaxed crystal. The force constants come from a coarser k-mesh than usual, and are corrected by the change that r²SCAN shows between the two."], "by_quantity": ["birefringence: HSEsol, of the electrons alone, at long wavelengths; in size", "refractive index: HSEsol, of the electrons alone, at long wavelengths"], "in_general": "Perturbation theory gives the electronic permittivity and, except in most magnets, the Born charges. Where it can't take the ground state's functional, another stands in. Harmonic vibrations give the ions' part. Against measurements, r²SCAN's electronic permittivity was typically 5% off (HSE06's 2%), at worst 31% high or 66% low, and the top frequency 3%. Across 120 crystals, r²SCAN's static permittivity was typically 4% off below 20, and 21% above. Our DFT code gives the electrons' response and force constants. A repeat uses VASP. Our own scripts take slopes where runs give only forces or Berry phases, impose symmetry and sum rules, find the modes, and apply Gonze and Lee's formulas."}, "notes": ["Our DFT code calculated the response to a field and the vibrations at Γ by perturbation theory in HSEsol, for the relaxed crystal. The force constants come from a coarser k-mesh than usual, and are corrected by the change that r²SCAN shows between the two."], "values": {"electronic_permittivity": 2.92, "static_permittivity": 9.0, "refractive_index": 1.71, "birefringence": 0.024, "lowest_optical_vibration_at_Γ_in_cm⁻¹": 68, "highest_vibration_at_Γ_without_the_longitudinal_shift_in_cm⁻¹": 1003, "highest_vibration_at_Γ_with_the_longitudinal_shift_in_cm⁻¹": 1073}, "structure": {"cell": {"a": 8.373, "b": 10.634, "c": 8.385, "beta": 111.08}, "sites": [["Ba", "8f", 0.2264, 0.0419, 0.4742], ["Zn", "4e", 0, 0.7416, 0.25], ["Si", "8f", 0.1141, 0.282, 0.137], ["O", "4e", 0, 0.3343, 0.25], ["O", "8f", 0.0286, 0.3533, 0.955], ["O", "8f", 0.1089, 0.1318, 0.1323], ["O", "8f", 0.1985, 0.1565, 0.7651]], "relaxed_in": "HSEsol", "starting_structure": "a measured one from the Crystallography Open Database"}, "notes_on_the_results": {"notes": ["Electronic permittivity ε∞, with the ions held: 2.92 along b, and from 2.89 to 2.97 in the plane of a and c, with a mean of 2.92. Well below the gap and above the vibrations, the mean gives a refractive index of 1.710, and the birefringence is 0.024.", "Born charges in e, as means over directions, with their range over an element's sites: Ba +2.67, Zn +2.04, Si +2.97, O −1.96 to −1.87.", "Static permittivity, with the ions free and the cell held: 7.38 along b, and from 9.78 to 9.89 in the plane of a and c, with a mean of 9.02. Of the 6.09 that the ions add to the mean, 1.18 comes from the vibration at 170 cm⁻¹ (kinetic energy 67% O and 22% Zn), 0.89 from that at 116 cm⁻¹ (43% Ba, 25% Zn, 21% O and 11% Si) and 0.67 from that at 192 cm⁻¹ (48% O, 22% Si, 17% Zn and 13% Ba). The lowest vibration that adds 0.1 or more is at 89 cm⁻¹ (91% Ba), and adds 0.11. The polar vibrations' mean frequency, weighted by what each adds and taken over inverse squares, is 158 cm⁻¹.", "Optical vibrations at Γ, without the longitudinal shift, run from 68 to 1003 cm⁻¹, and number 69. The lowest one's kinetic energy is 48% O, 27% Zn and 15% Ba, and the highest one's 54% O and 46% Si. With the field that a long polar wave brings, the highest frequency in any direction is 1073 cm⁻¹."]}, "run_times": {"this_calculation": ["Our DFT code, HSEsol DFPT Γ-point phonons with their ground state (24 atoms, 18 k-points): 36 min on 32 vCPUs (Intel Xeon).", "Our DFT code, r²SCAN DFPT Γ-point phonons with their ground state, 2 runs (24 atoms): 24 s (18 k-points) and 25 s (30 k-points) on 16 vCPUs (AMD EPYC).", "Our DFT code, HSEsol single point (24 atoms, 8 k-points): 50 s on 16 vCPUs (Intel Xeon).", "Our DFT code, HSEsol DFPT permittivity and Born charges with their ground state (24 atoms, 8 k-points): 3.9 min on 16 vCPUs (AMD EPYC).", "Together these used 21 vCPU-hours."]}}